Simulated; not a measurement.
{"formula": "InS", "space_group": "C2/m", "property": "refractive index and optical absorption", "method": {"name": "r²SCAN+rVV10 by independent particles, moved to HSE06's gap, without excitons, local fields, phonons or spin–orbit coupling", "program": "dft", "known_error": "In our tests on 54 crystals with direct gaps over 1.2 eV, it missed the refractive index measured below the gap by 3% on average, while Abbe numbers were about a quarter too high, and absorption near the edge was often only half the measured."}, "notes": ["Local fields would lower the index and the absorption most for light polarised perpendicular to its layers. In our tests on four layered semiconductors, that index less the one within the layers was 0.2 to 0.6 too high, so a large birefringence may be half the real one, and a small one many times too small or of the wrong sign.", "The onsets share the error of HSE06's gap. In our tests on 150 semiconductors to which it gave 1 to 4 eV, HSE06 missed the measured gap by 0.3 eV on average, and was up to about 1 eV too narrow in ionic ones.", "Coordinates of k are in the reciprocal axes of the conventional cell.", "The remaining notes are on the crystal's structure and ground state.", "The gap in r²SCAN+rVV10 is typically 20 to 30% too narrow, by our tests."], "caution": "Some of these results are doubtful; see the notes after them.", "structure": {"cell": {"a": 11.594, "b": 3.958, "c": 4.374, "beta": 110.69}, "sites": [["In", "4i", 0.1166, 0, 0.4802], ["S", "4i", 0.3429, 0, 0.8474]], "relaxed_in": "r²SCAN+rVV10", "starting_structure": "a calculated one from the Alexandria database"}, "values": {"refractive_index_at_long_wavelengths": 2.87, "electronic_permittivity": 8.27, "refractive_index_at_589_nm": 3.29, "refractive_index_at_589_nm_by_polarisation": {"nearly perpendicular to the ab plane": 3.03, "along b": 3.05, "at 5° from a": 3.75}, "birefringence_at_long_wavelengths": 0.38, "birefringence_at_589_nm": 0.718, "abbe_number": null, "onset_of_direct_absorption_at_1_per_μm_eV": 2.29, "onset_above_band_gap_eV": 0.52, "onset_of_direct_absorption_at_10_per_μm_eV": 2.51, "direct_absorption_at_589_nm_per_μm": 0, "efficiency_of_an_ideal_solar_cell_0.5_μm_thick_by_direct_absorption_percent": 12.0}, "ground_state": {"method": "r²SCAN+rVV10", "program": "dft", "energy_above_hull_meV_per_atom": 11, "magnetic_order": "none"}, "notes_on_the_results": {"notes": ["Every transition is moved up by 0.37 eV, which makes the least direct gap 2.29 eV, as in HSE06. The band gap in HSE06 is 1.77 eV, and without phonons nothing is absorbed between the two.", "The transition across r²SCAN+rVV10's least direct gap, at a point near k = (0.88, 0, −0.04), is allowed: its Kane energy 2|p|²/m is 4.3 eV, as a mean over polarisations.", "Some polarisation reaches 1 per μm at 2.29 eV, and at 2.58 eV all of them do, a spread of 0.29 eV.", "Up to 9 eV, the mean ε₂, smoothed, has a peak of 13 at 4.7 eV.", "The mean index rises by 0.3880 from 656 to 486 nm, for an Abbe number of 5.9, which doesn't count, since the crystal absorbs at or near those wavelengths.", "Sunlight (AM1.5G) offers 20.5 mA/cm² above the band gap of 1.77 eV, of which a film 500 nm thick on a mirror, with no reflection at its front, absorbs 9.0. With only the radiative loss of a perfect absorber with that gap, a film's efficiency would be 12.0%. That counts only direct absorption. With so indirect a gap a real film also absorbs with a phonon's help, as silicon does, and could be far more efficient.", "The remaining notes are on the crystal's structure and ground state.", "The crystal lies 11 meV per atom above another structure of this formula, a measured one (COD 1540925) in space group Pnnm."]}, "run_times": {"this_property": ["HSE06 single point with band energies (4 atoms, 147 k-points, bands at 7 k-points): 65 s on 16 vCPUs (AMD EPYC).", "r²SCAN+rVV10 single point with independent-particle optics, 2 runs (4 atoms, 200 k-points): 5 s (1 k-point for the optics, 8 empty bands) and 76 s (19 empty bands) on 4 vCPUs (AMD EPYC).", "Together these used 23 vCPU-minutes."]}}